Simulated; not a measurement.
{"formula": "SrSbAs", "space_group": "P2_1/m", "property": "optical response and colour of a metal", "method": {"name": "r²SCAN+rVV10", "program": "dft", "known_error": "In our tests on 21 metals, its reflectance near 633 nm missed the measured one by 4 percentage points in the median, but by 19 to 28 in copper, TiN and AuAl₂, and in an earlier test by 38 in VN."}, "notes": ["The spectrum is that of independent particles, without local fields or spin–orbit coupling. The free electrons' damping isn't calculated, but taken as 0.1 eV. The transitions between bands are smeared by 0.1 eV, and their lifetimes, which would smooth peaks and dips, are left out.", "A reflectance is a flat surface's at normal incidence, and the colour is that of its mirror reflection in daylight. They and ε are means over polarisations. The film is free-standing and has that mean ε, and the sunlight is AM1.5G. The sphere is far smaller than the wavelength, and a value for a range is a mean over photon energy.", "The lowest plasmon is taken as the first energy at which ε₁ rises through zero with an ε₂ under 2, or under 5 if that zero is sharp. The strongest peak of energy loss can lie far higher. Over 8 eV ε₁ often grazes zero, so the plasmon can be many eV wide, and another zero could have counted. Its energy hasn't been tested against measurement."], "values": {"unscreened_plasma_energy_of_free_electrons_eV": 2.9, "least_unscreened_plasma_energy_over_polarisations_eV": 1.27, "polarisation_of_plasmon_and_onset": "in the direction in which the crystal conducts best", "lowest_plasmon_eV": 13.27, "interband_onset_eV": null, "reflectance_percent": {"450 nm": 44, "550 nm": 51, "633 nm": 55, "650 nm": 56}, "permittivity_at_633_nm": {"ε1": -6.8, "ε2": 14}, "interband_ε2": {"0.5 eV": 40, "0.75 eV": 23, "1 eV": 21, "1.25 eV": 19, "1.5 eV": 25, "2 eV": 13, "3 eV": 7.8, "5 eV": 8.8}, "plasmonic_quality_−ε1/ε2_at_633_nm": 0.48, "colour_CIELAB": {"L*": 77, "a*": -1, "b*": 8, "C*": 8}, "sunlight_absorbed_by_an_opaque_piece_percent": 50, "daylight_through_a_10_nm_film_percent": 40, "width_of_hyperbolic_range_eV": 0.0, "absorption_of_a_small_sphere_in_water_um2_per_um3": {"400 to 700 nm": 18, "700 to 1350 nm": 3.5}, "mean_interband_ε2_from_800_to_2500_nm": 24}, "structure": {"cell": {"a": 4.493, "b": 4.236, "c": 9.226, "beta": 102.56}, "sites": [["Sr", "2e", 0.0885, 0.25, 0.1992], ["Sb", "2e", 0.7122, 0.25, 0.4875], ["As", "2e", 0.4668, 0.25, 0.9217]], "relaxed_in": "r²SCAN+rVV10", "starting_structure": "a calculated one, made by putting other elements into a structure from the Materials Project or the Crystallography Open Database and relaxing it with the learned potential PET-OMat"}, "ground_state": {"method": "r²SCAN+rVV10", "program": "dft", "energy_above_hull_meV_per_atom": 0, "magnetic_order": "none"}, "notes_on_the_results": {"notes": ["The free electrons' plasma energy is 2.90 eV (4.0 along b, 2.7 along a and 1.3 perpendicular to the ab plane). The plasmon is given for light polarised in the direction in which the crystal conducts best. With the transitions between bands, the lowest plasmon lies at 13.27 eV, where that polarisation's ε₁ rises through zero and ε₂, with the free electrons' part, is 0.32.", "Up to 8 eV, the mean ε₂ of the transitions between bands has local peaks of 29 at 1.6 eV and 8.9 at 3.6 eV. For light polarised in the direction in which the crystal conducts best, the ε₂ of the transitions between bands is already over 1 at 0.3 eV, the lowest energy that is looked at, so no onset is given. A clear window, in which it stays under 1 just above the plasmon, is looked for only where the plasmon lies under 5 eV.", "At 633 nm, by axis, ε is −15 + 19i along b, −13 + 20i along a and 7.9 + 3.8i perpendicular to the ab plane. Depending on the polarisation, the reflectance runs from 26 to 71%, a contrast of 45 points.", "The absorption of a small sphere of it in water has no strong, clear peak between 0.5 and 5 eV, but rises to 47 μm² per μm³ by 5 eV. The sphere's plasmon needs ε₁ near −3.5 and a small ε₂.", "From 0.41 eV to 6.15 eV, ε₁ is negative for one polarisation and positive for another. But to count as hyperbolic it has to be larger in size than ε₂ in both, and no such range is 0.05 eV wide. Within that stretch it comes nearest at 2.36 eV, where ε is −9.7 + 12i along b and 9.0 + 3.0i perpendicular to the ab plane."]}, "run_times": {"this_property": ["r²SCAN+rVV10 single point with independent-particle optics (6 atoms, 360 k-points, 180-point k-mesh for the optics, 98 bands, k·p interpolation between the k-points): 1.7 min on 4 vCPUs (AMD EPYC)."]}}